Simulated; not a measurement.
{"formula": "AgCd2GaSe2S2", "space_group": "Cm", "property": "Raman spectrum", "method": {"name": "harmonic modes at Γ, from force constants by displacements in r²SCAN+rVV10, and Born charges and Raman tensors by perturbation theory in r²SCAN, with Placzek's formula for a powder's areas at 532 nm and 300 K, off resonance", "program": "The DFT code, with our own scripts for the modes, their symmetries and their areas", "known_error": "In our tests on 40 insulators, half of 110 measured Raman lines were met within 1.4%, and nine in ten within 7%."}, "notes": ["Strongest means of largest area. Widths aren't calculated, and a narrow line may stand taller.", "Only a few kinds of bond are examined in naming a mode's motion, so it may also stretch others.", "Stability away from Γ wasn't calculated.", "The remaining notes are on the crystal's structure and ground state.", "r²SCAN+rVV10 puts Cu's and Ag's filled d levels too high, so such a compound's gap is typically 0.6 to 1.1 eV too narrow, and can close."], "caution": "Some of these results are doubtful; see the notes after them.", "values": {"lines_allowed_by_symmetry": 21, "strongest_line_cm-1": null, "strongest_line_percent_of_area": null, "strongest_line_efficiency_1e-9_per_cm_per_sr": null, "total_efficiency_1e-9_per_cm_per_sr": null, "lines": [{"frequency_cm-1": 24, "symmetry": "A″", "area_percent_of_strongest": null, "kinetic_energy_and_motion": "Ag 57%, Cd 21%"}, {"frequency_cm-1": 34, "symmetry": "A′", "area_percent_of_strongest": null, "kinetic_energy_and_motion": "Ag 45%, Cd 31%"}, {"frequency_cm-1": 35, "symmetry": "A″", "area_percent_of_strongest": null, "kinetic_energy_and_motion": "Cd 66%, Se 30%"}, {"frequency_cm-1": 45, "symmetry": "A′", "area_percent_of_strongest": null, "kinetic_energy_and_motion": "Cd 55%, Se 19%"}, {"frequency_cm-1": 49, "symmetry": "A′", "area_percent_of_strongest": null, "kinetic_energy_and_motion": "Cd 35%, Ag 25%, Se 18%"}, {"frequency_cm-1": 64, "symmetry": "A″", "area_percent_of_strongest": null, "kinetic_energy_and_motion": "Ga 65%, S 16%"}, {"frequency_cm-1": 110, "symmetry": "A′", "area_percent_of_strongest": null, "kinetic_energy_and_motion": "Cd 42%, Ag 38%"}, {"frequency_cm-1": 123, "symmetry": "A′", "area_percent_of_strongest": null, "kinetic_energy_and_motion": "Ag 38%, Ga 26%, S 15%"}, {"frequency_cm-1": 142, "symmetry": "A′", "area_percent_of_strongest": null, "kinetic_energy_and_motion": "Cd 50%, Se 27%"}, {"frequency_cm-1": 166, "symmetry": "A″", "area_percent_of_strongest": null, "kinetic_energy_and_motion": "Se 67%, Cd 32%"}, {"frequency_cm-1": 176, "symmetry": "A′", "area_percent_of_strongest": null, "kinetic_energy_and_motion": "Se 71%, Cd 25%"}, {"frequency_cm-1": 194, "symmetry": "A′", "area_percent_of_strongest": null, "kinetic_energy_and_motion": "Se 70%, Cd 25%"}, {"frequency_cm-1": 194, "symmetry": "A″", "area_percent_of_strongest": null, "kinetic_energy_and_motion": "S 72%"}, {"frequency_cm-1": 205, "symmetry": "A″", "area_percent_of_strongest": null, "kinetic_energy_and_motion": "Se 59%, Cd 34%"}, {"frequency_cm-1": 212, "symmetry": "A′", "area_percent_of_strongest": null, "kinetic_energy_and_motion": "Se 65%, Cd 32%"}, {"frequency_cm-1": 225, "symmetry": "A″", "area_percent_of_strongest": null, "kinetic_energy_and_motion": "S 87%; stretches Ga–S"}, {"frequency_cm-1": 232, "symmetry": "A′", "area_percent_of_strongest": null, "kinetic_energy_and_motion": "Ga 44%, Se 35%, S 21%"}, {"frequency_cm-1": 241, "symmetry": "A′", "area_percent_of_strongest": null, "kinetic_energy_and_motion": "S 66%"}, {"frequency_cm-1": 273, "symmetry": "A′", "area_percent_of_strongest": null, "kinetic_energy_and_motion": "S 85%"}, {"frequency_cm-1": 282, "symmetry": "A′", "area_percent_of_strongest": null, "kinetic_energy_and_motion": "S 82%"}, {"frequency_cm-1": 353, "symmetry": "A′", "area_percent_of_strongest": null, "kinetic_energy_and_motion": "S 73%, Ga 27%; stretches Ga–S"}], "optical_modes_by_where_symmetry_allows_them": {"Raman and infrared": "14A′ + 7A″"}, "mean_electronic_permittivity": 6.95}, "structure": {"cell": {"a": 14.988, "b": 4.046, "c": 7.223, "beta": 115.86}, "sites": [["Ag", "2a", 0, 0, 0], ["Cd", "2a", 0.2117, 0, 0.882], ["Cd", "2a", 0.7344, 0, 0.4397], ["Ga", "2a", 0.4801, 0, 0.4591], ["Se", "2a", 0.3009, 0, 0.2993], ["Se", "2a", 0.8032, 0, 0.8294], ["S", "2a", 0.024, 0, 0.6654], ["S", "2a", 0.5487, 0, 0.2384]], "relaxed_in": "r²SCAN+rVV10", "starting_structure": "a calculated one from the Alexandria database"}, "ground_state": {"method": "r²SCAN+rVV10", "program": "dft", "energy_above_hull_meV_per_atom": 84, "magnetic_order": "none"}, "notes_on_the_results": {"notes": ["In r²SCAN+rVV10 the least direct gap is only 0.40 eV, under our limit of 0.7 eV, below which a response of third order depends strongly on the gap, and may not be converged. So the lines' areas are unsettled, and nothing that rests on them counts as a value.", "Its lines under 50 cm⁻¹ aren't counted among the strongest, in the shares or in the efficiencies. They lie close to the laser's own line, and their areas go nearly as the inverse square of an unsure frequency. As calculated, and in percent of the strongest line above 50 cm⁻¹, those areas are 20 at 24, 9 at 34, 4 at 35, 1 at 45 and 5 at 49 cm⁻¹.", "By the unsettled areas, the line of largest area above 50 cm⁻¹, at 353 cm⁻¹ and of symmetry A′, has an efficiency of 5757 × 10⁻⁹ per cm and steradian, and 29% of the area of all the transverse lines above 50 cm⁻¹. Together, they have 19768 × 10⁻⁹ per cm and steradian.", "In the vibration at 353 cm⁻¹, with the largest move of an atom taken as 0.1 Å, the first-order changes of length include −0.01 to +0.14 Å for Ga–S (2.24 to 2.43 Å long, and changing most at 2.24), −0.04 to 0.00 Å for Cd–S (2.52 to 2.55 Å long, and changing most at 2.52) and −0.04 to 0.00 Å for Ag–S (2.55 to 2.59 Å long, and changing most at 2.55).", "For the three strongest lines above 50 cm⁻¹ by the unsettled areas, the sites with at least 15% of the kinetic energy are: S2 (73%) and Ga (27%) in the A′ line at 353 cm⁻¹; S2 (81%) in the A′ line at 273 cm⁻¹; Ga (44%), Se1 (33%) and S1 (16%) in the A′ line at 232 cm⁻¹. An element's sites are numbered in the structure's order.", "With a least direct gap of only 0.40 eV in r²SCAN+rVV10, the Raman strengths are rough, and in our test a gap of 1.2 eV gave ZnO the wrong strongest line. They grow fast as a gap narrows, so any error in the gap shows in them, and a laser of 2.33 eV that is near the real gap, or above it, gives other strengths, by resonance.", "Polar modes are given at their transverse frequencies, with only the Raman area that is scattered within about 15 cm⁻¹ of those. Their longitudinal and oblique waves scatter at other frequencies, up to 369 cm⁻¹, and are left out of the lines, the total and the shares.", "The remaining notes are on the crystal's structure and ground state.", "Learned potentials relaxed some other structures of this formula and put them higher, and DFT didn't calculate them, so one may still be lower."]}, "run_times": {"this_property": ["r²SCAN+rVV10 finite-difference Γ-point phonons with their ground state (8 atoms, 200 k-points): 2.6 min on 16 vCPUs (AMD EPYC).", "r²SCAN DFPT permittivity and Born charges with their ground state (8 atoms, 200 k-points, further k-points of its own for the field's response): 3.3 min on 16 vCPUs (Intel Xeon).", "r²SCAN DFPT Raman tensors and χ⁽²⁾ with their ground state (8 atoms, 48 k-points, 384-point k-mesh for the density and further k-points of its own for the field's response): 9.9 min on 16 vCPUs (AMD EPYC).", "Together these used 4.2 vCPU-hours."]}}